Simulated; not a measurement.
{"formula": "Sr5Ag2F12", "space_group": "C2/m", "property": "refractive index and optical absorption", "method": {"name": "r²SCAN by independent particles, moved to HSE06's gap, without excitons, local fields, phonons or spin–orbit coupling", "program": "dft", "known_error": "In our tests on 54 crystals with direct gaps over 1.2 eV, it missed the refractive index measured below the gap by 3% on average, while Abbe numbers were about a quarter too high, and absorption near the edge was often only half the measured."}, "notes": ["The onsets rest on HSE06's gap, which is too narrow in such halides, and leave out excitons, which lower a real edge and so take back part of that error. In our tests on five, that gap lay from 1.5 eV under the measured edge of absorption to 0.3 above it.", "The remaining notes are on the crystal's structure and ground state.", "r²SCAN puts Cu's and Ag's filled d levels too high, so such a compound's gap is typically 1 to 2 eV too narrow, and can close."], "caution": "Some of these results are doubtful; see the notes after them.", "values": {"refractive_index_at_long_wavelengths": 1.51, "electronic_permittivity": 2.27, "refractive_index_at_589_nm": 1.52, "birefringence_at_long_wavelengths": 0.006, "birefringence_at_589_nm": 0.007, "abbe_number": 71, "onset_of_direct_absorption_at_1_per_μm_eV": 5.51, "onset_above_band_gap_eV": 0.87, "onset_of_direct_absorption_at_10_per_μm_eV": 7.28, "direct_absorption_at_589_nm_per_μm": 0, "efficiency_of_an_ideal_solar_cell_0.5_μm_thick_by_direct_absorption_percent": 0.0}, "structure": {"cell": {"a": 13.628, "b": 6.049, "c": 8.15, "beta": 107.98}, "sites": [["Ag", "4g", 0, 0.2253, 0], ["Sr", "2c", 0, 0, 0.5], ["Sr", "4i", 0.309, 0, 0.652], ["Sr", "4i", 0.3213, 0, 0.159], ["F", "4i", 0.0568, 0, 0.8018], ["F", "4i", 0.4943, 0, 0.7629], ["F", "8j", 0.1566, 0.2507, 0.5638], ["F", "8j", 0.183, 0.2694, 0.1023]], "relaxed_in": "r²SCAN", "starting_structure": "a calculated one from the Alexandria database"}, "ground_state": {"method": "r²SCAN", "program": "dft", "energy_above_hull_meV_per_atom": 105, "magnetic_order": "none"}, "notes_on_the_results": {"notes": ["Every transition is moved up by 1.47 eV, which makes the least direct gap 4.64 eV, as in HSE06. That is also its band gap.", "The transition across r²SCAN's least direct gap, at Γ, is forbidden or nearly so: its Kane energy 2|p|²/m is under 0.01 eV. The first transition at that point whose mean Kane energy is 1 eV or more lies 2.38 eV higher.", "Direct absorption that is under 1 per μm, but can still matter in a thick piece, begins at the least direct gap of 4.64 eV.", "Some polarisation reaches 1 per μm at 5.33 eV, and at 6.61 eV all of them do, a spread of 1.28 eV. The first polarisation lies at 21° from c and the last nearly perpendicular to the bc plane, 74° apart. In between, the strongest absorption falls back to 1.4 per μm, at 6.24 eV.", "Up to 12 eV, the mean ε₂, smoothed by 0.1 eV, has a peak of 0.96 at 8.1 eV.", "Spin–orbit coupling, which is left out, narrows the band gap by 0.06 eV, and may move the onsets by as much."]}, "run_times": {"this_property": ["HSE06 single point with band energies (19 atoms, 18 k-points, bands at 4 k-points): 16 s on 16 vCPUs (AMD EPYC).", "r²SCAN single point with independent-particle optics (19 atoms, 50 k-points, 176 bands, k·p interpolation between the k-points): 81 s on 4 vCPUs (Intel Xeon).", "r²SCAN single point with independent-particle optics (19 atoms, 50 k-points, 1 k-point for the optics, 58 empty bands): 22 s on 4 vCPUs (Intel Xeon).", "Together these used 11 vCPU-minutes."]}}